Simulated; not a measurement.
{"formula": "La8AgIn2", "space_group": "Immm", "property": "plasma frequency and Fermi velocity", "method": {"name": "r²SCAN", "program": "The DFT code and BoltzTraP2 26.3.1", "known_error": "In our tests on 28 metals, its plasma frequencies missed the measured ones by 13% in the median and were mostly too high, most of all in the magnets Fe and FeSn, at 1.7 and 2.6 times the measured."}, "notes": ["BoltzTraP2 interpolated the bands from 711 irreducible k-points. The sums over the Fermi surface are at 300 K, without spin–orbit coupling. The plasma frequency is Drude's, unscreened. All electrons are taken to have one mean free path λ, which isn't calculated. Correlations that make electrons heavier are left out."], "values": {"plasma_frequency_eV": 2.36, "rms_fermi_velocity_1e5_m_per_s": 2.54, "resistivity_times_mean_free_path_1e-16_ohm_m2": 24.1, "lowest_plasma_frequency_eV": 2.28, "highest_plasma_frequency_eV": 2.49, "resistivity_times_mean_free_path_along_best_axis_1e-16_ohm_m2": 22.9, "resistivity_times_mean_free_path_along_worst_axis_1e-16_ohm_m2": 25.6}, "structure": {"cell": {"a": 5.562, "b": 7.388, "c": 17.316}, "sites": [["La", "4g", 0, 0.2815, 0], ["La", "4i", 0, 0, 0.1996], ["La", "8l", 0, 0.2338, 0.3627], ["Ag", "2b", 0, 0.5, 0.5], ["In", "4j", 0.5, 0, 0.3141]], "relaxed_in": "r²SCAN", "starting_structure": "a calculated one from the Alexandria database"}, "ground_state": {"method": "r²SCAN", "program": "dft", "energy_above_hull_meV_per_atom": 57, "magnetic_order": "none"}, "notes_on_the_results": {"notes": ["The plasma frequency is 2.49 eV along b, 2.30 along a and 2.28 along c, with a root mean square of 2.36. On their own k-mesh, these sums have 1.07 states per eV and atom at the Fermi level.", "The resistivity times λ is 22.9 × 10⁻¹⁶ Ω m² along b, 24.1 along a and 25.6 along c, with a harmonic mean of 24.1."]}, "run_times": {"this_property": ["r²SCAN single point with band energies, 7 runs (11 atoms, 144 k-points): from 14 s (bands at 48 k-points) to 54 s (bands at 320 k-points) on 16 vCPUs, summing to 4.5 min.", "BoltzTraP2, band interpolation and Boltzmann transport, 4 runs (11 atoms, 9 bands): from 2 s (110 irreducible k-points) to 6 s (711 irreducible k-points) on 4 vCPUs (AMD EPYC), summing to 15 s.", "Together these used 74 vCPU-minutes."]}}